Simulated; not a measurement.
{"formula": "Li4TaNb3O12", "space_group": "R3", "property": "point defect", "of": {"defect": "Ti on Nb's site", "site": ["Nb", "3a", 0, 0, 0.8577]}, "method": {"name": "HSE06 supercell at one k-point, with the atoms relaxed from where r²SCAN left them after a search in PBEsol, and corrected for its size, with r²SCAN's changes of energy in a larger supercell of 220 atoms", "program": "VASP 6.6.1, with our DFT code for the band gap and the permittivities, and pydefect 0.10.1 for the correction", "known_error": "Only two deep acceptors' levels were checked, which were 0.06 and 0.13 eV deeper than measured; those tests had no larger supercell and no relaxation in the hybrid."}, "notes": ["Where Ti has a partly filled d or f shell, its levels are less sure, since its starting structures and spins are r²SCAN's, and a hybrid too can misplace such a shell.", "This Ti has no valence electron left to give once the defect's charge is −1, so at +3 the further holes are on the host's atoms, some of which may have formed a new bond. Only the nearest neighbours are listed, so longer bonds may be left out. An element's sites are numbered in the order in which the structure lists them.", "In such a compound of Nb and Ta, HSE06's gap may be too wide as well as too narrow, and the levels' depths err with it.", "The remaining notes are on the crystal's structure and ground state.", "In a wide-gap oxide of Ti, V, Nb, Ta, Mo or W, the gap in r²SCAN is typically 0 to 15% below the measured edge of absorption, by our tests."], "caution": "Some of these results are doubtful; see the notes after them.", "structure": {"cell": {"a": 5.137, "c": 27.725}, "sites": [["Li", "3a", 0, 0, 0], ["Li", "3a", 0, 0, 0.248], ["Li", "3a", 0, 0, 0.4984], ["Li", "3a", 0, 0, 0.7486], ["Ta", "3a", 0, 0, 0.3573], ["Nb", "3a", 0, 0, 0.1076], ["Nb", "3a", 0, 0, 0.6077], ["Nb", "3a", 0, 0, 0.8577], ["O", "9b", 0.0099, 0.3783, 0.4732], ["O", "9b", 0.0105, 0.6318, 0.723], ["O", "9b", 0.0101, 0.6316, 0.2232], ["O", "9b", 0.0108, 0.3799, 0.9732]], "relaxed_in": "r²SCAN", "starting_structure": "an ordered model of a disordered alloy, made by putting other elements into a structure from the Materials Project or the Crystallography Open Database and relaxing it with the learned potential PET-OMat"}, "values": {"host_band_gap_eV": 5.11, "stable_charges": [3, 2, -1], "further_charges_may_be_stable": true, "transition_levels": [{"charges": "+3/+2", "above_valence_band_eV": 1.23, "below_conduction_band_eV": 3.88}, {"charges": "+2/-1", "above_valence_band_eV": 1.33, "below_conduction_band_eV": 3.78}]}, "ground_state": {"method": "r²SCAN", "program": "our DFT code", "energy_above_hull_meV_per_atom": 1, "magnetic_order": "none"}, "notes_on_the_results": {"notes": ["Charges from +3 to −1 were calculated, in a supercell of 80 atoms whose images lie 10.3 Å apart. There, at one mean-value k-point, away from Γ, VASP relaxed 87 defect structures with PBEsol, and then, with r²SCAN, the best at each charge that the defect held. A relaxation stops, often at its first step in the second functional, once it is predicted to gain under 4 meV more in the first or 8 meV in the second, and that gain is counted. One that runs out of steps may have up to 50 meV left. The size correction (after Kumagai and Oba) uses a static permittivity of 26 to 41 by axis. Each of three sites of Nb had its own search through the charges. The numbers here are for the site Nb3, on which the defect costs least in r²SCAN, to within 0.05 eV, at a charge of +2.", "VASP then relaxed the perfect cell and five of the defect's structures in HSE06, on the same lattice. The perfect cell's atoms moved by up to 0.02 Å, which gained 0.14 eV, and the defect's structures were given the same moves beforehand. The valence-band top is the perfect cell's highest level, moved by r²SCAN's step from its k-point to the true top. The gap of 5.11 eV is HSE06's by our DFT code on r²SCAN's structure, plus the 0.08 eV by which relaxing widened it at the cell's k-point. These values leave out spin–orbit coupling, which narrows the ground state's gap by 0.05 eV.", "With r²SCAN, VASP also relaxed the states that are stable or nearly so in a larger supercell, of 220 atoms whose images lie 13.6 Å apart, and corrected them likewise. That changed their energies by +0.22 eV at +3, +0.12 eV at +2, +0.08 eV at +1, −0.01 eV at 0 and +0.02 eV at −1. HSE06 wasn't run in that cell, and its energies at those charges are given the same changes. A still larger cell might move a level by up to as much again, either way.", "As the Fermi level rises through the gap, the defect's charge goes from +3 to +2, then −1. (+3/+2) lies 1.23 eV above the valence-band top and 3.88 eV below the conduction-band bottom. (+2/−1) lies 1.33 eV above the valence-band top and 3.78 eV below the conduction-band bottom. It takes more than one electron at once (negative U), and there the charge +1 lies 0.03 eV higher and 0 lies 0.29 eV higher.", "Counting from the valence-band top, the study from r²SCAN's energies, in HSE06's gap of 5.03 eV on r²SCAN's structure, has (+3/+2) at 1.01 eV; (+2/−1) at 1.23 eV.", "At a charge of −1, it has 6 O at 1.85 to 2.12 Å, where Nb had 6 O at 1.87 to 2.12 Å. At a charge of +2, with one unpaired electron and 90% of the atoms' spin on two O, it has 6 O at 1.79 to 2.19 Å, where Nb had 6 O at 1.87 to 2.12 Å, and lies 0.4 Å off the site, and one O atom has moved 1.1 Å off its site. At a charge of +3, it has 5 O at 1.76 to 2.04 Å, where Nb had 6 O at 1.87 to 2.12 Å (of which 1 O is now 2.39 Å away), and lies 0.7 Å off the site, and one O atom has moved 1.5 Å off its site.", "The defect's own relaxation in HSE06 gained 0.03 eV at +3, 0.04 eV at +2, 0.03 eV at +1, 0.04 eV at 0 and 0.01 eV at −1.", "The following capture's numbers are only for information, and aren't settled, since one of its two states isn't counted as stable. At a charge of 0 the defect can capture an electron from the conduction-band bottom, which frees 4.07 eV. The atoms then move, by 2.6 amu^½ Å in mass-weighted distance, and give 1.62 eV to phonons, so the emission peaks at 2.45 eV. Of that relaxation, 0.39 eV is the correction for the cell's size, mostly for the ions' polarisation beyond it. The motion and its forces are only those within the cell. By the forces that set off that motion, the phonons' mean energy is 57 meV, and so the Huang–Rhys factor is 28. That makes the band 0.72 eV wide at half its height in the cold, and 0.80 eV at 300 K. The two states' parabolas cross 0.93 eV up, which is the classical barrier to capture without light. Any error in HSE06's gap passes into these energies. This capture is at the level (0/−1), 1.04 eV above the valence-band top and 4.07 eV below the conduction-band bottom. That isn't among the levels above, since the state at a charge of 0 misses being stable by 0.29 eV where it comes nearest. In that state, with one unpaired electron and 77% of the atoms' spin on one O, it has 6 O at 1.83 to 2.11 Å, where Nb had 6 O at 1.87 to 2.12 Å.", "The levels on the other sites are only for information, and are from r²SCAN's energies in the first supercell, counted from HSE06's valence-band top. On Nb2 it costs 0.02 eV less in mid-gap, and has (+3/−1) at 1.19 eV. On Nb1 it costs 0.06 eV more in mid-gap, and has (+3/+2) at 0.99 eV; (+2/−1) at 1.30 eV."]}, "run_times": {"this_property": ["Our DFT code, r²SCAN single point (20 atoms, 49 k-points): 5 s on 4 vCPUs (AMD EPYC 9R45).", "Our DFT code, HSE06 single point with band energies (20 atoms, 32 k-points, bands at 6 k-points): 65 s on 16 vCPUs (AMD EPYC).", "Our DFT code, r²SCAN single point with band energies (20 atoms, 108 k-points, bands at 4 k-points): 17 s on 4 vCPUs (AMD EPYC).", "Our DFT code, r²SCAN DFPT Γ-point phonons, permittivity and Born charges with their ground state (20 atoms, 49 k-points, further k-points of its own for the field's response): 37 s on 16 vCPUs (AMD EPYC).", "pydefect, finite-size charge corrections, 97 runs: 2 to 4 s each on 4 vCPUs, summing to 3.6 min.", "Its runs, timed or not, include those on the perfect crystal, and the semilocal search for the defect's structures."]}}